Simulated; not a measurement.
{"material": "amorphous SiO₂/largely crystalline HfO₂ with an oxide layer of 75% Ho and 25% Ce", "family": "dipole layers between amorphous silica and largely crystalline hafnia", "design": {"dopant": "Ho", "codopant": "Ce", "share": 25}, "added_cations_1e14_per_cm2": {"Ce": 1.81, "Ho": 5.44}, "method": "Learned potentials made this structure. NEP89 quenched the two films, and PET-MAD relaxed them, and then, with every mass set to 25 u, melted the middle of the stack at 5000 K, held it at 3200 K for 4.5 ps, cooled it to 1400 K in 9 ps and then to 100 K, and relaxed it. r²SCAN in our DFT code at 500 eV (PAW, Γ point, dipole correction) then relaxed it for up to 12 steps, towards 0.12 eV/Å. Atoms tagged 0 stayed where the potentials put them, and those tagged 2 moved as one body. The undoped stacks' and crystalline oxides' values were calculated beforehand in our DFT code, with the same PAW files. A threshold shift is the vacuum step of a blank, which is the same stack with a layer of HfO₂, less this stack's. The learned potential is poor for open 4f shells, so it melted Y in place of Ho, and only the DFT relaxation tells the two apart. There Ho is trivalent, with its 4f electrons held in the core, so their levels are left out of the gap.", "check_against_measurements": "This method missed its check: for six elements, differences between mean shifts were 0.32 V off, where 0.25 was allowed and predicting no change gives 0.44. That supports a large change's direction, and not its size. The other quantities are unchecked. No measured shift was compared for Ce. No measured shift was compared for Ho.", "limits": "There is no silicon channel, gate metal or fixed charge, and the layer was put at the interface by hand. The potentials have no explicit long-range electrostatics. PET-MAD's energies favour large dipoles more than r²SCAN's do, so it probably exaggerates differences between layers. The slab's free faces can set its gap. The melt's height is fixed by an assumed volume for each oxide, which the added thickness mostly repeats.", "note": "This is one small glass. Its step scatters from glass to glass by 0.6 to 1.2 V, depending on the layer, so only the mean of many is a prediction. A state's shares are as our DFT code divides it among the atoms, and another division would give other shares.", "caution": "Some of these results are doubtful; see the notes after them.", "zero_of_the_shifts": "The blank only adds HfO₂ to HfO₂, which should shift nothing, yet its vacuum step lies 0.26 ± 0.05 V from that of the stack with no layer, for an unknown cause. So the zero of these shifts is unsure by about that much, and those from the blank were mostly more negative than the measured ones.", "threshold_shift_of_all_cells_V": {"mean": -0.411, "standard_error": 0.067, "cells": 126, "mean_from_the_stack_with_no_layer": -0.133}, "r2SCAN": {"vacuum_step_hafnia_less_silica_eV": -0.139, "slab_gap_eV": 1.249, "highest_filled_state_shares": {"Si": 0.0, "O": 0.95, "Hf": 0.05, "Ho": 0.0, "Ce": 0.0}, "lowest_empty_state_shares": {"Si": 0.0, "O": 0.05, "Hf": 0.0, "Ho": 0.0, "Ce": 0.95}, "threshold_shift_V": -2.003, "largest_force_left_eV_per_angstrom": 0.117, "dopants": {"Ce": {"effective_coordination_number": 4.74, "oxygen_bond_angstrom": 2.242, "share_of_its_oxygens_on_Si": 0.5, "share_of_its_oxygens_on_Hf": 0.5}, "Ho": {"effective_coordination_number": 4.79, "oxygen_bond_angstrom": 2.203, "share_of_its_oxygens_on_Si": 0.65, "share_of_its_oxygens_on_Hf": 0.35}}, "Si_O_Si_bridges": 39, "oxygens_on_one_Si": 17, "O_O_bonds": 0}, "structure_from_the_learned_potentials": {"cell_angstrom": [10.5, 10.5, 29.0], "elements": "Si Si O O O Si O Si Si O O Si O O Si O O O O O O Si O O Si Si Si Si O O O Si O O O O Si O Si O O O O O Si O O O Si O O Si O Si O O Si O O O Si O Si O O O O O Si O Si O Hf O Hf O O O O O O O O O Hf Hf Hf Hf O O O O O O O Hf Hf Hf O O O O O Hf Hf O O O O Hf O Hf O O O Hf O Hf Hf O Hf O O Hf O O O O Hf Hf Hf O Hf O O O O O Hf O Hf O O O Ho O O Ho Ho O Ce O O Ho O O Ho O Ce O Ho O O O O", "tags": "110100111011100001001011010000100110001000000011011111000101111100111011111111111121212121222112112221222221222212122122121212212121112121111222111111111111111111111", "positions_angstrom": [[9.278, 4.99, 15.016], [5.713, 7.514, 9.34], [6.332, 1.3, 5.013], [1.53, 7.649, 12.542], [5.314, 8.679, 8.22], [4.929, 1.329, 5.866], [6.81, 2.662, 10.81], [7.474, 3.942, 10.233], [1.682, 2.427, 15.365], [9.841, 3.925, 6.74], [7.495, 5.196, 11.125], [0.914, 4.11, 12.908], [2.229, 5.06, 12.782], [1.359, 10.039, 5.259], [8.41, 9.022, 7.207], [3.289, 8.158, 5.44], [5.456, 6.79, 6.236], [10.19, 4.89, 13.651], [3.045, 9.826, 7.452], [9.927, 9.384, 6.778], [4.452, 6.555, 9.833], [8.284, 3.799, 7.201], [2.758, 2.461, 10.189], [1.144, 2.838, 13.868], [10.483, 0.13, 5.904], [10.098, 0.128, 15.483], [7.74, 1.018, 5.787], [6.879, 6.454, 6.93], [4.402, 2.863, 5.946], [0.426, 1.409, 6.774], [0.614, 3.638, 11.358], [3.821, 6.833, 6.219], [3.861, 0.31, 5.176], [6.557, 7.609, 13.89], [9.376, 3.879, 16.217], [8.003, 7.577, 6.602], [0.567, 2.962, 7.166], [3.082, 6.84, 7.697], [1.535, 3.508, 9.998], [7.867, 2.301, 6.774], [8.279, 9.181, 8.799], [9.19, 0.723, 5.033], [6.716, 6.516, 8.55], [3.444, 5.372, 5.592], [4.472, 10.071, 8.226], [1.948, 3.514, 6.592], [7.722, 4.797, 14.502], [3.988, 0.039, 9.671], [2.856, 9.693, 5.822], [8.73, 0.887, 15.103], [6.928, 0.968, 12.939], [3.363, 5.75, 8.883], [6.576, 8.13, 10.561], [6.283, 1.219, 11.527], [8.104, 3.951, 8.793], [0.556, 2.949, 8.784], [3.469, 4.04, 6.542], [0.208, 9.668, 14.302], [7.447, 10.14, 6.569], [0.684, 10.302, 18.5], [4.95, 7.74, 14.307], [2.117, 0.282, 11.539], [2.462, 6.607, 13.296], [2.131, 5.037, 9.679], [3.98, 4.497, 8.047], [5.157, 0.792, 7.4], [4.657, 9.3, 14.388], [6.843, 0.166, 10.417], [3.318, 1.02, 10.799], [7.414, 4.981, 6.506], [7.763, 9.314, 10.347], [8.998, 9.263, 11.351], [7.644, 6.476, 19.895], [5.864, 4.077, 16.501], [7.651, 1.306, 19.817], [6.365, 8.71, 16.514], [9.29, 2.718, 20.249], [3.996, 5.127, 18.122], [7.758, 7.777, 18.35], [2.389, 9.192, 16.56], [2.384, 2.677, 20.296], [9.359, 5.362, 20.029], [2.396, 9.602, 23.979], [5.998, 7.931, 20.298], [2.394, 2.918, 22.453], [2.271, 3.888, 18.582], [5.893, 8.167, 22.459], [9.437, 9.27, 18.671], [4.144, 6.764, 21.973], [5.922, 2.688, 20.259], [9.395, 9.598, 23.984], [7.643, 9.286, 22.166], [2.393, 1.542, 23.926], [9.382, 0.19, 20.164], [4.092, 2.638, 18.326], [4.146, 0.253, 23.551], [2.45, 9.171, 18.59], [9.432, 3.935, 18.507], [2.394, 6.792, 23.928], [0.644, 9.285, 22.163], [0.647, 6.765, 21.972], [0.733, 1.23, 15.905], [0.644, 4.036, 22.16], [5.894, 2.919, 22.453], [7.645, 0.251, 23.552], [2.392, 4.35, 23.98], [7.642, 6.766, 21.973], [0.601, 5.129, 18.266], [4.143, 1.514, 21.969], [7.644, 5.502, 23.552], [0.646, 1.514, 21.968], [9.394, 2.918, 22.453], [9.433, 7.913, 20.295], [5.895, 4.347, 23.982], [4.245, 10.405, 18.178], [4.144, 5.502, 23.554], [7.645, 1.514, 21.969], [5.958, 9.178, 18.621], [0.645, 5.501, 23.551], [9.394, 6.789, 23.926], [0.676, 1.252, 19.89], [4.144, 4.036, 22.165], [7.694, 10.338, 18.358], [9.394, 8.168, 22.457], [2.509, 0.156, 20.068], [4.147, 9.288, 22.162], [9.394, 1.538, 23.922], [5.828, 5.4, 19.991], [2.395, 8.168, 22.456], [4.178, 1.284, 19.833], [0.645, 0.253, 23.549], [2.35, 7.88, 20.282], [4.075, 6.5, 19.82], [0.569, 2.615, 18.424], [5.894, 9.596, 23.987], [4.104, 6.963, 13.102], [9.395, 4.348, 23.98], [1.929, 3.706, 16.374], [5.779, 3.933, 18.564], [4.675, 1.388, 11.64], [0.625, 6.508, 19.816], [5.895, 1.536, 23.92], [7.645, 4.036, 22.163], [5.891, 6.787, 23.928], [0.545, 9.475, 12.181], [4.953, 4.274, 13.808], [4.214, 7.906, 18.435], [7.412, 2.606, 15.837], [3.985, 0.178, 15.966], [9.36, 6.502, 15.634], [7.107, 6.752, 16.419], [3.217, 1.991, 15.154], [0.669, 7.796, 18.224], [0.787, 7.857, 15.935], [9.695, 9.447, 16.556], [4.935, 6.661, 15.548], [6.97, 10.035, 14.576], [6.011, 0.986, 15.753], [3.975, 4.542, 15.539], [2.225, 6.515, 14.896], [6.362, 5.576, 12.961], [2.361, 5.359, 20.049], [7.592, 5.214, 18.167], [5.896, 0.162, 20.075], [7.601, 2.629, 18.157]]}, "structure_after_r2SCAN": {"cell_angstrom": [10.5, 10.5, 29.0], "elements": "Si Si O O O Si O Si Si O O Si O O Si O O O O O O Si O O Si Si Si Si O O O Si O O O O Si O Si O O O O O Si O O O Si O O Si O Si O O Si O O O Si O Si O O O O O Si O Si O Hf O Hf O O O O O O O O O Hf Hf Hf Hf O O O O O O O Hf Hf Hf O O O O O Hf Hf O O O O Hf O Hf O O O Hf O Hf Hf O Hf O O Hf O O O O Hf Hf Hf O Hf O O O O O Hf O Hf O O O Ho O O Ho Ho O Ce O O Ho O O Ho O Ce O Ho O O O O", "tags": "110100111011100001001011010000100110001000000011011111000101111100111011111111111121212121222112112221222221222212122122121212212121112121111222111111111111111111111", "positions_angstrom": [[9.4, 5.462, 14.836], [5.71, 7.514, 9.334], [6.332, 1.3, 5.013], [1.624, 7.941, 12.349], [5.314, 8.679, 8.22], [4.929, 1.329, 5.866], [6.591, 2.694, 10.564], [7.41, 3.957, 10.197], [1.823, 2.832, 15.262], [9.841, 3.925, 6.74], [7.536, 5.174, 11.122], [1.017, 4.456, 12.794], [2.338, 5.399, 12.64], [1.359, 10.039, 5.259], [8.41, 9.022, 7.207], [3.289, 8.158, 5.44], [5.456, 6.79, 6.236], [10.297, 5.293, 13.474], [3.045, 9.826, 7.452], [9.927, 9.384, 6.778], [4.464, 6.549, 9.827], [8.284, 3.799, 7.201], [2.803, 2.571, 10.105], [1.256, 3.228, 13.789], [10.483, 0.13, 5.904], [10.233, 0.553, 15.3], [7.74, 1.018, 5.787], [6.879, 6.454, 6.93], [4.402, 2.863, 5.946], [0.426, 1.409, 6.774], [0.675, 3.82, 11.319], [3.821, 6.833, 6.219], [3.861, 0.31, 5.176], [6.696, 8.07, 13.71], [9.508, 4.351, 16.028], [8.003, 7.577, 6.602], [0.567, 2.962, 7.166], [3.082, 6.84, 7.697], [1.541, 3.578, 9.957], [7.867, 2.301, 6.774], [8.279, 9.181, 8.799], [9.19, 0.723, 5.033], [6.716, 6.516, 8.55], [3.444, 5.372, 5.592], [4.472, 10.071, 8.226], [1.948, 3.514, 6.592], [7.83, 5.315, 14.356], [3.956, 0.078, 9.643], [2.856, 9.693, 5.822], [8.882, 1.331, 14.889], [7.008, 1.184, 12.747], [3.371, 5.76, 8.874], [6.578, 8.104, 10.569], [6.212, 1.289, 11.402], [8.104, 3.951, 8.793], [0.556, 2.949, 8.784], [3.469, 4.04, 6.542], [0.342, 10.051, 14.147], [7.447, 10.14, 6.569], [0.819, 10.8, 18.303], [5.085, 8.162, 14.123], [2.011, 0.456, 11.402], [2.579, 6.954, 13.145], [2.092, 5.104, 9.601], [3.98, 4.497, 8.047], [5.157, 0.792, 7.4], [4.777, 9.715, 14.205], [6.738, 0.155, 10.343], [3.284, 1.11, 10.726], [7.414, 4.981, 6.506], [7.714, 9.348, 10.332], [8.929, 9.354, 11.35], [7.786, 6.988, 19.698], [6.011, 4.482, 16.302], [7.795, 1.81, 19.622], [6.474, 9.17, 16.318], [9.426, 3.231, 20.038], [4.159, 5.624, 17.918], [7.898, 8.272, 18.133], [2.529, 9.655, 16.359], [2.528, 3.188, 20.086], [9.495, 5.874, 19.807], [2.538, 10.135, 23.768], [6.151, 8.452, 20.089], [2.536, 3.451, 22.242], [2.42, 4.395, 18.398], [6.035, 8.7, 22.248], [9.572, 9.772, 18.479], [4.286, 7.297, 21.762], [6.068, 3.203, 20.042], [9.537, 10.132, 23.772], [7.786, 9.819, 21.955], [2.535, 2.075, 23.714], [9.518, 0.697, 19.961], [4.229, 3.142, 18.115], [4.288, 0.786, 23.339], [2.584, 9.68, 18.394], [9.586, 4.436, 18.31], [2.536, 7.326, 23.717], [0.786, 9.819, 21.952], [0.789, 7.298, 21.761], [0.868, 1.63, 15.775], [0.786, 4.569, 21.949], [6.036, 3.452, 22.242], [7.787, 0.785, 23.34], [2.534, 4.884, 23.768], [7.784, 7.299, 21.761], [0.749, 5.636, 18.06], [4.285, 2.048, 21.758], [7.787, 6.035, 23.341], [0.789, 2.047, 21.756], [9.536, 3.451, 22.242], [9.573, 8.42, 20.081], [6.038, 4.88, 23.771], [4.378, 10.905, 17.967], [4.286, 6.035, 23.343], [7.788, 2.047, 21.757], [6.089, 9.693, 18.436], [0.787, 6.035, 23.34], [9.537, 7.322, 23.715], [0.813, 1.756, 19.69], [4.287, 4.569, 21.954], [7.828, 10.841, 18.16], [9.536, 8.701, 22.246], [2.65, 0.666, 19.862], [4.289, 9.822, 21.951], [9.536, 2.071, 23.71], [5.974, 5.917, 19.787], [2.537, 8.702, 22.245], [4.308, 1.796, 19.629], [0.787, 0.786, 23.338], [2.487, 8.394, 20.064], [4.219, 7.009, 19.621], [0.71, 3.119, 18.229], [6.036, 10.129, 23.776], [4.217, 7.349, 12.944], [9.537, 4.882, 23.769], [2.09, 4.142, 16.216], [5.911, 4.435, 18.374], [4.612, 1.4, 11.628], [0.768, 7.014, 19.614], [6.037, 2.069, 23.709], [7.787, 4.569, 21.952], [6.034, 7.32, 23.717], [0.497, 9.661, 12.061], [5.109, 4.679, 13.599], [4.367, 8.405, 18.232], [7.572, 3.034, 15.715], [4.155, 0.586, 15.764], [9.505, 6.979, 15.437], [7.25, 7.216, 16.236], [3.358, 2.402, 15.026], [0.81, 8.291, 18.013], [0.944, 8.311, 15.781], [9.798, 9.882, 16.364], [5.111, 7.063, 15.348], [7.144, 10.438, 14.464], [6.178, 1.417, 15.575], [4.136, 4.911, 15.35], [2.341, 6.923, 14.742], [6.486, 6.024, 12.803], [2.508, 5.873, 19.846], [7.705, 5.719, 17.95], [6.027, 0.675, 19.872], [7.761, 3.117, 17.947]]}, "notes_on_the_results": {"known_limit": "Where our DFT code holds a lanthanide's 4f shell in the core, it uses pslibrary's PAW files with an added f projector. That projector was set by agreement with VASP, so a repeat in VASP isn't wholly independent. "}, "run_times": ["melt and quench of 2 cells with the learned potential PET-MAD, 64 runs (165 atoms): 2,097 to 5,542 s each on 4 vCPUs (AMD EPYC, Intel Xeon).", "r²SCAN relaxation in our DFT code, 128 runs (165 atoms): 341 to 6,477 s each on 16 vCPUs (AMD EPYC, Intel Xeon).", "HSE06 single point in our DFT code, 4 runs (165 atoms): 601 to 777 s each on 16 vCPUs (AMD EPYC)."]}